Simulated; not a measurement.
{"formula": "LiHoS2", "space_group": "R-3m", "property": "lattice thermal conductivity", "of": {"temperature_K": 300}, "method": {"name": "the phonons' Boltzmann equation with three-phonon, four-phonon and isotope scattering, and wave-like tunnelling between branches, on forces from r²SCAN", "program": "Our DFT code, phono3py 4.13 and FourPhonon 1.3, with our own scripts for the force constants", "known_error": "In our tests near 300 K, some in PBEsol, crystals that were too anharmonic for this method or had imaginary modes came out at 0.3 to 4 times the measured value."}, "notes": ["The crystal is taken as perfectly ordered, and any mixing of its elements on one kind of site, as in a solid solution, would usually lower the conductivity, and greatly if their masses differ widely.", "Wavevectors q are in the reciprocal axes of the conventional cell.", "Our tests of these vibrations against measurement had no crystal with a partly filled 4f shell in the core.", "The remaining notes are on the crystal's structure and ground state.", "Ho is calculated as trivalent, with its 4f electrons held in the core, so their moment and levels are left out. Its PAW file is pslibrary's, regenerated with an added f projector that was set by agreement with VASP.", "The gap in r²SCAN is usually too narrow, but the 4f levels that are left out, above all Pr's and Tb's, can really lie inside a wide gap, and make the real one narrower still."], "caution": "Some of these results are doubtful; see the notes after them.", "values": {"conductivity_W_per_m_K": null}, "structure": {"cell": {"a": 3.883, "c": 18.489}, "sites": [["Li", "3a", 0, 0, 0], ["Ho", "3b", 0, 0, 0.5], ["S", "6c", 0, 0, 0.2495]], "relaxed_in": "r²SCAN", "starting_structure": "a calculated one from the Materials Project"}, "ground_state": {"method": "r²SCAN", "program": "our DFT code", "energy_above_hull_meV_per_atom": 0, "magnetic_order_without_4f_moments": "none"}, "notes_on_the_results": {"notes": ["The conductivity isn't settled, since at 300 K the calculated widths of its phonons are on average 10.8% of their frequencies, and we trust this perturbation theory only up to 8%. Without four-phonon scattering, whose calculated rates are unsure once they are so high, the mean width would be 3.8%. The fitted force constants give no imaginary phonon.", "The solution itself came to 2.15 W/(m K), as a mean over directions. That and the figures below may be far off, and count as no values. In our tests, crystals that were too anharmonic mostly came out at 0.4 to 0.9 times their measured conductivities, but CuI at 4 times. The force constants were fitted to the forces in 108 randomly displaced supercells, with Born charges found by perturbation theory in our DFT code with r²SCAN.", "By direction, the solution came to 2.65 W/(m K) in the plane of a and b, and 1.15 along c.", "The heat capacity is 1.90 MJ/(m³ K). In displacements as large as classical thermal motion's, the cubic forces are 20% of the harmonic ones. The strongest bonds set that figure, which says little of a loosely held atom. Over all the modes, most of which carry little heat, the phonons' widths are on average 10.8% of their frequencies, and would be 3.8% without four-phonon scattering. Four-phonon collisions make 20% of the scattering of those that carry the heat.", "Half of the heat is carried by phonons below 67 cm⁻¹, and nine tenths below 128, in a spectrum that reaches 362. Half is carried by free paths of over 11 nm, in modes that hold 1.9% of the heat capacity. Half is carried by phonons that are faster than 2.3 km/s, and half by those that live longer than 4.6 ps. These medians follow whichever modes still carry the heat, so more scattering can raise them. Those figures are of the mean over directions. In the worst one, half of the heat is carried by modes that hold 0.16% of the heat capacity, and the carriers' velocities have a median component that way of 1.9 km/s, and their lifetimes a median of 9.4 ps. In the best, those are 1.4%, 1.8 km/s and 4.3 ps.", "By frequency, in steps of 25 cm⁻¹ from zero, the shares of the heat are 13, 22, 24, 22, 8, 1, 0, 0, 1 and 3%, with 5% above 250. By branch, counted from the lowest at each wavevector, the first 6 carry 10, 42, 39, 0, 0 and 0%, and the other 6 together 8%.", "These are the 8 modes with the largest shares of the heat on this mesh of 3,249 wavevectors, each with its number of equivalent wavevectors, its frequency, speed and lifetime, and their joint share: branch 3 at q = (1/19, 0, 0), ×6, 26 cm⁻¹, 5.0 km/s, 27 ps, 5.4%; branch 2 at q = (1/19, 0, 0), ×6, 16 cm⁻¹, 3.0 km/s, 42 ps, 3.0%; branch 2 at q = (1/19, 0, 1/3), ×6, 22 cm⁻¹, 2.6 km/s, 52 ps, 2.8%; branch 3 at q = (0, 0, 1/3), ×2, 24 cm⁻¹, 3.9 km/s, 50 ps, 2.7%; branch 2 at q = (0, 1/19, 1/3), ×6, 22 cm⁻¹, 2.8 km/s, 29 ps, 1.8%; branch 1 at q = (1/19, 0, 1/3), ×6, 22 cm⁻¹, 2.7 km/s, 27 ps, 1.5%; branch 2 at q = (1/19, 1/19, 2/3), ×12, 40 cm⁻¹, 2.4 km/s, 23 ps, 1.4%; branch 3 at q = (2/19, 1/19, 0), ×12, 66 cm⁻¹, 4.2 km/s, 6.7 ps, 1.3%. The modes nearest Γ also stand for the longer waves that the mesh misses, so their shares, and those of the lowest frequencies, depend on the mesh. The four-phonon rates are sampled at random, so the lifetime and share of a mode that is scattered mostly that way can be far off.", "It would be 30% higher without four-phonon scattering, the same with one isotope of each element, and 1% lower by relaxation times, which treat every collision as resisting the flow. Tunnelling between modes gives 8% of it, or 0.16 W/(m K), which is left out of the shares of the heat above. Our own correction for the longest sound waves, which phono3py's mesh samples poorly, gives 8% of the conductivity. In grains of 100 nm, whose walls scatter every phonon, it is 1.75 W/(m K), or 81% as much. That includes 0.16 W/(m K) of tunnelling, which was calculated again with the walls' scattering added to the modes' widths. Of the heat in those grains, tunnelling aside, half is carried below 74 cm⁻¹ and nine tenths below 213, and the lowest three branches carry 88%. With tunnelling, the conductivity within such a grain is 2.21 W/(m K) along a, 2.21 along b and 0.83 along c. Tunnelling isn't calculated again for the mean values without four-phonon scattering and with one isotope of each element, but is held at 0.16 W/(m K).", "By the fitted force constants, the lowest optical mode at Γ is 141 cm⁻¹, moving the atoms mostly perpendicular to c, with 80% of its kinetic energy on Li and 12% on Ho; and the lowest mode of the waves that double the cell, at q = (0, 0, 3/2), is 37 cm⁻¹, moving the atoms mostly perpendicular to c, with 78% of its kinetic energy on Ho and 22% on S. Under 40 cm⁻¹ the fit can be off by tens of cm⁻¹, and can hide a weak instability. A mode can be low because its atoms are heavy, so these shares needn't show which atom is held most loosely.", "At 300 K its phonons are strongly damped. Heat then also shifts their frequencies, which is left out, and can change the value by a third or more. The 4f levels of Ho, which scatter phonons and hold heat in a real crystal, are left out.", "A separate calculation of its harmonic spectrum, by frozen waves, found no imaginary mode at its own wavevectors.", "The remaining notes are on the crystal's structure and ground state.", "Only estimates put some other structures of this formula higher, so one may still be lower. They rest partly on a stored DFT result in VASP's r²SCAN+rVV10, shifted by a fit to the scale of our DFT code's r²SCAN, and partly on a structure that a learned potential relaxed, and DFT didn't."]}, "run_times": {"this_property": ["Drawing of randomly displaced supercells: 1 s on 4 vCPUs (Intel Xeon).", "Our DFT code, r²SCAN single point, 14 runs: from 8 s (28 atoms, 20 k-points) to 19 s (32 atoms, 24 k-points) on 16 vCPUs, summing to 2.9 min.", "Our DFT code, r²SCAN single point, 98 runs: from 10 s (16 atoms, 3×3×3 k-mesh) to 30 s (28 atoms, 18 k-points) on 4 vCPUs (AMD EPYC), summing to 27 min.", "Our DFT code, r²SCAN DFPT permittivity and Born charges with their ground state (4 atoms, 108 k-points, 864-point k-mesh for the field's response in a reduced basis, 1,176-point k-mesh for the sum of the electric susceptibility): 88 s on 4 vCPUs (AMD EPYC).", "phono3py and FourPhonon, phonon Boltzmann transport with three-phonon scattering and randomly sampled four-phonon processes, after a fit of force constants to given forces (4 atoms, 3,249 three-phonon q-points): 2.1 min on 16 vCPUs (AMD EPYC).", "Together these used 3.2 vCPU-hours."]}}